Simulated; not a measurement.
{"formula": "Ti2Cu3", "space_group": "I4/mmm", "property": "Bader charges", "method": {"name": "r²SCAN, with Bader's analysis of the density", "program": "our DFT code", "known_error": "In our tests on over 100 crystals, our DFT code's and VASP's mean charges of an element differed by 0.01 e in the median, and by about 0.3 e at most, in perchlorates, where our DFT code's match a calculation with all the electrons."}, "notes": ["Sites are numbered by element in the order of the structure's list, and are given only where an element's atoms differ by 0.05 e or more.", "A Bader charge is not an oxidation state: in a salt it's usually smaller, and in an alloy it also counts how the atoms share the space.", "Our own script averages the atoms' charges, and gives any maximum of the density on a bond between two like atoms of a non-metal or metalloid to those atoms.", "Electrons between the atoms, as in an electride, count as an atom's unless the density has a maximum there.", "The remaining notes are on the crystal's structure and ground state.", "A real form can lie above another if it is made at high pressure or temperature. DFT can also misrank two forms, as r²SCAN puts rutile above anatase, and hcp Co above bcc.", "r²SCAN can give a metal moments that are too large, or that the real one lacks, and can choose the wrong order."], "caution": "The crystal's structure or ground state is in some doubt; see the notes after the results.", "values": {"mean_charges_e": {"Ti": 1.28, "Cu": -0.85}, "charges_of_unlike_sites_e": {"Cu1": -1.18, "Cu2": -0.69}, "mean_basin_volumes_Å3": {"Ti": 10.8, "Cu": 15.6}}, "structure": {"cell": {"a": 3.099, "c": 14.207}, "sites": [["Ti", "4e", 0, 0, 0.3952], ["Cu", "2a", 0, 0, 0], ["Cu", "4e", 0, 0, 0.2062]], "relaxed_in": "r²SCAN", "starting_structure": "a calculated one from the Materials Project"}, "ground_state": {"method": "r²SCAN", "program": "our DFT code", "energy_above_hull_meV_per_atom": 40, "magnetic_order": "antiferromagnetic", "kind_of_order_is_decided_in_this_method": false}, "notes_on_the_results": {"notes": ["The remaining notes are on the crystal's structure and ground state.", "Another structure of this formula, a measured one (COD 1525232) in space group P4/nmm, lies 38 meV per atom below the crystal.", "The magnetic order is undecided, since the lowest states are too close to rank with confidence."]}, "run_times": {"this_property": ["Our DFT code, r²SCAN single point with Bader charges (10 atoms, 800 k-points, spin-polarised): 19 s on 16 vCPUs (AMD EPYC)."]}}